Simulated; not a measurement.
{"formula": "Pb2(BO3)Br", "space_group": "P321", "property": "point defect", "of": {"defect": "F on O's site"}, "method": {"name": "r²SCAN supercell at one k-point, searched from several starting structures in PBEsol, corrected for its size, and set against HSE06's band edges", "program": "VASP 6.6.1, with our DFT code for the band edges and the permittivity, and pydefect 0.10.1 for the correction"}, "notes": ["Charges from +1 to −3 were calculated, in a supercell of 56 atoms whose images lie 10.0 Å apart. There, at one mean-value k-point, away from Γ, VASP relaxed 18 defect structures with PBEsol, and then, with r²SCAN, the best at each charge that the defect held. A relaxation stops, often at its first step in the second functional, once it is predicted to gain under 4 meV more in the first or 8 meV in the second, and that gain is counted. One that runs out of steps may have up to 50 meV left. The size correction (after Kumagai and Oba) uses a static permittivity of 10.9 to 14.5 by axis.", "A charge more negative than −1 would be unusual for this defect, and isn't counted. Its last electrons may be trapped on the host's atoms beside it. Whether a charge more negative than −1 is stable isn't known, since that turns on an energy that this method can't give.", "The remaining notes are on the crystal's structure and ground state.", "The gap in r²SCAN is typically 20 to 30% too narrow, by our tests.", "With spin–orbit coupling a gap in r²SCAN is usually too narrow, so it needn't be nearer the real one than the gap without."], "caution": "Some of these results are doubtful; see the notes after them.", "structure": {"cell": {"a": 4.99, "c": 6.79}, "sites": [["Pb", "2d", "1/3", "2/3", 0.21], ["B", "1a", 0, 0, 0], ["O", "3e", 0.7238, 0, 0], ["Br", "1b", 0, 0, 0.5]], "relaxed_in": "r²SCAN", "starting_structure": "a calculated one from the Open Quantum Materials Database"}, "values": {"host_band_gap_eV": 4.29, "stable_charges": [1, -1], "further_charges_may_be_stable": true, "transition_levels": [{"charges": "+1/-1", "above_valence_band_eV": 3.36, "below_conduction_band_eV": 0.92}], "formation_energy_with_fermi_level_at_valence_band_top_eV": {"+1": -1.25, "0": 2.18, "-1": 5.47}, "formation_energy_with_fermi_level_in_mid_gap_eV": 0.89, "growth_for_these_energies": {"favours_the_defect": "most", "chemical_potentials_from_elements_at_0_K_eV": {"F": -3.96, "O": -2.85}, "in_equilibrium_with": ["elemental Pb", "solid Pb₂B₅O₉Br from the Materials Project", "solid PbBrF from the Materials Project", "solid Pb₂OBrF from the Materials Project"]}, "capture_of_a_carrier": {"charge_before": -1, "captures": "hole", "zero_phonon_line_eV": 3.29, "relaxation_energy_eV": 2.01, "mean_phonon_energy_meV": null, "huang_rhys_factor": null, "classical_barrier_to_nonradiative_capture_eV": null, "emission_peak_if_radiative_eV": 1.28, "emission_width_at_300_K_eV": 0.83}}, "ground_state": {"method": "r²SCAN", "program": "our DFT code", "energy_above_hull_meV_per_atom": 0, "magnetic_order": "none"}, "notes_on_the_results": {"notes": ["Aligned by the mean electrostatic potential, HSE06's valence-band top lies 0.37 eV below r²SCAN's, and its conduction-band bottom 0.21 eV above r²SCAN's, whose gap is 3.70 eV with the supercell's settings. These values leave out spin–orbit coupling, which narrows the ground state's gap by 0.37 eV. Unless it is said below, a deep level stays put while those edges move, so its depth changes by that edge's shift.", "The level (+1/−1) takes more than one electron at once, but there the charge 0 lies 0.07 eV higher, so near that a negative U isn't shown.", "At a charge of +1, it has 1 B at 1.43 Å, where O had 1 B at 1.38 Å. At a charge of −1, it has 4 Pb at 2.58 to 3.13 Å and 2 O at 2.79 to 2.84 Å, where O had 1 B at 1.38 Å and 2 Pb at 2.31 Å (of which 1 B is now 3.33 Å away), and lies 2.6 Å off the site. At a charge of −2, with one unpaired electron and 56% of the atoms' spin on two Pb, it has 3 Pb at 2.49 to 2.68 Å and 2 O at 2.78 to 3.02 Å, where O had 1 B at 1.38 Å, 1 Pb at 2.31 Å and 1 O at 3.16 Å (of which 1 B is now 3.40 Å away), and lies 2.7 Å off the site. At a charge of −3, it has 3 Pb at 2.38 to 2.76 Å and 1 O at 2.76 Å, where O had 1 B at 1.38 Å and 1 Pb at 2.31 Å (of which 1 B is now 3.44 Å away), and lies 2.9 Å off the site, and one Pb atom has moved 1.1 Å off its site.", "At a charge of −1 the defect can capture a hole from the valence-band top, which frees 3.29 eV. The atoms then rearrange, by 24.8 amu^½ Å in mass-weighted distance, and give 2.01 eV to phonons, so the emission peaks at 1.28 eV. Of that relaxation, 0.27 eV is the correction for the cell's size, mostly for the ions' polarisation beyond it. The motion and its forces are only those within the cell. An atom moves by 1.5 Å or more, so that distance is too long if a like site lies nearer. By the forces that set off that motion, the phonons' mean energy is 40 meV, and so the Huang–Rhys factor is 50. That makes the band 0.67 eV wide at half its height in the cold, and 0.83 eV at 300 K. The two states' parabolas cross 0.20 eV up, which is the classical barrier to capture without light. Any error in HSE06's gap passes into these energies. This capture is at the level (0/−1), 3.29 eV above the valence-band top and 1.00 eV below the conduction-band bottom. That isn't among the levels above, since the state at a charge of 0 misses being stable by 0.07 eV where it comes nearest. In that state, with one unpaired electron and 62% of the atoms' spin on one Pb, it has 1 B at 1.41 Å, where O had 1 B at 1.38 Å, and one Pb atom has moved 0.9 Å away from the defect's site. One pair of parabolas doesn't describe so long a move, so the phonons' energy, the Huang–Rhys factor and the barrier can't be trusted. The hole is taken from its band's edge, though by this method it first traps itself in this crystal, by 0.38 eV, which would lower the zero-phonon line by as much. In our tests in GaN, this method's emission peaks were 0.15 to 0.9 eV too low.", "At a charge of −3 at least one starting structure didn't settle, or rearranged the whole cell, and is left out.", "These numbers aren't settled, and are only for information. With the Fermi level at the valence-band top, the formation energy came out at 9.56 eV at a charge of −2 and 13.75 eV at −3. Counted from the valence-band top, the runs put the level (−1/−2) at 4.09 eV and the level (−2/−3) at 4.18 eV.", "Br₂, F₂ and O₂ are taken as no richer than at 1000 K and 1 bar, and all else is at 0 K. With the Fermi level less than 1.25 eV above the valence-band top its energy is below zero, so it would form until it had pushed the Fermi level back.", "At a charge of −1, −2 and −3 it has moved so far that it is really an interstitial beside a vacancy. Only the nearest neighbours are listed, so longer bonds may be left out. In such a compound of Pb, HSE06's gap may be too wide as well as too narrow, and the levels' depths err with it. The edges' error also passes into the formation energies of charged states, and of those with a shallow or localised carrier."], "on_the_method": {"known_error": "Twenty donors' levels were 0.15 eV from measured ones on average, but the seven deeper than 0.1 eV were 0.4 off and the worst 1.4; formation energies were 0.5 eV off for Schottky and Frenkel pairs, nearly all in halides, and a like calculation of neutral oxygen vacancies was 0.8 eV off."}}, "run_times": {"this_property": ["Our DFT code, r²SCAN single point, 2 runs (7 atoms): 6 s (100 k-points) and 17 s (288 k-points) on 4 vCPUs.", "Our DFT code, HSE06 single point with band energies (7 atoms, 36 k-points, bands at 1 k-point): 14 s on 16 vCPUs (AMD EPYC).", "Our DFT code, r²SCAN single point with band energies (7 atoms, 144 k-points, bands at 4 k-points): 11 s on 4 vCPUs (Intel Xeon).", "Our DFT code, r²SCAN DFPT Γ-point phonons, permittivity and Born charges with their ground state (7 atoms, 100 k-points, further k-points of its own for the field's response): 33 s on 16 vCPUs (Intel Xeon).", "pydefect, finite-size charge corrections, 20 runs: 2 to 4 s each on 4 vCPUs (AMD EPYC), summing to 55 s.", "Its runs, timed or not, include those on the perfect crystal, and any on an element, but not those behind its hull of competing phases."]}}